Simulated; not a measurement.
{"material": "amorphous Zn₅₅Sn₃₀In₁₅ oxide", "nominal_atomic_percent": {"In": 6.32, "O": 57.89, "Sn": 12.63, "Zn": 23.16}, "how_its_cells_were_made": "The learned potential PET-MAD-S 1.6 cooled 6 melts of about 97 atoms (starting temperature 3300 to 3500 K) at 72 to 230 K/ps, with its pressure corrected to DFT's, to 45% of their starting temperature, and then to 300 K in a few ps. VASP, in r²SCAN+rVV10 without spin, then relaxed each glass's atoms and volume at 0 K. Springs kept the hot anions from pairing. So fast a quench leaves more disorder than a real glass has, and the composition may really crystallise or unmix.", "cells": 6, "density": {"method": "The volume that VASP's r²SCAN+rVV10 gave after the learned potential's quench.", "known_error": "It was 4% from the measured density (root mean square) in 45 oxide glasses and dense films.", "g_per_cm3": 6.14}, "thermal_conductivity": {"method": "Calculated by the harmonic theory of Allen and Feldman, in r²SCAN+rVV10 without spin, by our plane-wave PAW DFT code. That relaxed each cell's atoms again at its volume, to 0.003 eV/Å, and found its force constants by perturbation theory, at 500 eV and Γ. They were interpolated to 4×4×4 wavevectors, with the long-ranged forces of the Born charges. A mode's diffusivity sums its couplings to the others by the heat flux, and we gave that sum's delta function a Gaussian's standard deviation of 0.98 to 1 meV, which is four spacings of the lower half of the modes. The modes have Bose–Einstein statistics, and the structure is frozen at every temperature. Anharmonicity, the long free paths of sound waves, any electrons' heat and a film's interfaces are left out.", "known_error": "It usually reads low, and it failed its check on films. For about 55 bulk oxide glasses at room temperature, it gave a median 0.8 of the measured value, and 0.65 to 1.1 for eight in ten. About a quarter of those were measured as diffusivities, which we multiplied by our own heat capacities. For 19 oxide and nitride films the median was 0.8 too, but that range was 0.5 to 1.6, and it predicted the changes between one laboratory's films no better than assuming none. In–Zn and In–Ga–Zn oxides read 0.45 to 0.75, and no oxide of Hf or Zr could be checked. Other temperatures are nearly unchecked, and the cold values can be much lower still, as Si₃N₄'s was at 100 K.", "numerical_tests": "In tests on three to fourteen oxide cells each, other k-points, a higher cutoff or HSE06 moved the value at 300 K by under 2%. Twice the atoms moved Al₂O₃'s by 2%, and SiO₂'s by −1 ± 8%. VASP's force constants, with our own sum, agreed within 3% in two cells.", "cautions": ["Some of these results are doubtful; see the notes after them."], "at_300_k_w_per_m_k": 0.776, "its_standard_error_over_the_cells": 0.02, "by_cell_at_300_k_w_per_m_k": {"1": 0.744, "2": 0.774, "3": 0.751, "4": 0.744, "5": 0.786, "6": 0.861}, "thermal_diffusivity_at_300_k_mm2_per_s": 0.3, "by_temperature_w_per_m_k": {"100 K": 0.449, "150 K": 0.582, "200 K": 0.672, "250 K": 0.734, "300 K": 0.776, "400 K": 0.827, "500 K": 0.855, "600 K": 0.871}, "notes_on_the_results": {"cautions": ["In cell 4, the Bragg reflections are near or over our limit for a glass, so there may be some crystalline order.", "In cell 6, some interpolated modes away from Γ are imaginary, and are left out."]}}, "minimum_thermal_conductivity": {"method": "Cahill and Pohl's formula, for comparison, with the speeds of sound from Voigt's averages of VASP's r²SCAN+rVV10 elastic constants. For those a learned potential proposed how the ions follow a strain.", "known_error": "For about 75 oxides and nitrides, the value at 300 K was a median 1.0 times the measured one, and 0.7 to 1.6 for eight in ten. Such cells' Young's moduli average about a fifth under the measured ones, so the speeds are probably a tenth low.", "longitudinal_and_transverse_speeds_km_per_s": [5.03, 2.52], "at_300_k_w_per_m_k": 0.92, "at_high_temperature_w_per_m_k": 1.0}, "thermodynamics": {"method": "Our harmonic sums over the same r²SCAN+rVV10 modes of our DFT code, at constant volume.", "known_error": "They weren't checked against measurements. They leave out anharmonicity, expansion, the glass transition and the configurational entropy.", "heat_capacity_j_per_g_k": {"100 K": 0.193, "150 K": 0.277, "200 K": 0.341, "250 K": 0.388, "300 K": 0.421, "400 K": 0.463, "500 K": 0.486, "600 K": 0.5}, "vibrational_entropy_at_300_k_j_per_k_and_mole_of_atoms": 22.2, "zero_point_energy_mev_per_atom": 61.7}, "vibrations": {"method": "Our sums over the same harmonic r²SCAN+rVV10 modes and Allen–Feldman diffusivities of our DFT code, with the cells pooled. A participation ratio is 1 where all atoms share a mode's energy equally.", "known_error": "They weren't checked against measurements. In four cells of various glasses, VASP's wavenumbers agreed within about 5 cm⁻¹ (root mean square). So small a cell describes the lowest band poorly, and overstates a localised mode's participation ratio.", "columns": ["per cent of the modes", "their mean diffusivity in mm²/s", "per cent of the conductivity at 300 K", "their mean participation ratio at Γ", "per cent of the infrared intensity at Γ, by the Born charges of every cell"], "by_wavenumber_per_cm": {"0 to 50": [1.9, 0.846, 6.8, 0.16, 0.2], "50 to 100": [9.8, 0.438, 18.0, 0.29, 1.3], "100 to 150": [12.7, 0.38, 19.8, 0.33, 2.2], "150 to 200": [10.1, 0.358, 14.5, 0.38, 4.4], "200 to 250": [8.7, 0.288, 9.7, 0.38, 4.8], "250 to 300": [7.4, 0.205, 5.6, 0.37, 7.4], "300 to 350": [6.1, 0.184, 3.9, 0.29, 11.1], "350 to 400": [5.7, 0.191, 3.6, 0.22, 15.2], "400 to 450": [5.9, 0.229, 4.1, 0.25, 14.1], "450 to 500": [6.5, 0.234, 4.2, 0.25, 12.4], "500 to 550": [6.4, 0.218, 3.6, 0.24, 9.7], "550 to 600": [6.0, 0.217, 3.1, 0.23, 6.3], "600 to 650": [5.5, 0.168, 2.0, 0.18, 4.5], "650 to 700": [4.0, 0.11, 0.8, 0.11, 3.7], "700 to 750": [2.3, 0.061, 0.2, 0.06, 2.1], "750 to 800": [0.8, 0.015, 0.0, 0.02, 0.7]}}, "dielectric_response": {"method": "Perturbation theory in r²SCAN+rVV10 by our DFT code, on a shifted 2×2×2 mesh, with the ions' part from the harmonic modes at Γ. One soft mode can dominate that part in a cell, so these are medians over every cell.", "known_error": "These weren't themselves checked against measurements. In 356 oxide cells both constants were a median 2% above those of a method in VASP, whose static constant erred by about 25% against measured oxides. That one was 1.6 to 1.8 times too high for five of nine films with much La or Zr, and only 0.4 to 0.6 of the four highest measured constants, those of Nb₂O₅, SrTa₂O₆, LaLuO₃ and a bismuth borate.", "electronic_dielectric_constant": 4.3, "static_dielectric_constant": 14.3, "mean_born_charges_e": {"In": 3.27, "O": -2.07, "Sn": 3.92, "Zn": 2.14}}, "notes_on_the_results": {"remarks": ["2 of the 6 melts showed Bragg peaks at first, and ended amorphous only when cooled again, faster."]}, "run_times": ["r²SCAN+rVV10 relaxation, perturbation theory with a field and Allen–Feldman sums in our DFT code, 6 runs (95 to 100 atoms): 456 to 670 s each on 16 vCPUs (AMD EPYC)."]}